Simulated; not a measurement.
{"material": "amorphous Nd₀.₇Hf₀.₃O₁.₆₅ on GaN", "family": "amorphous insulators on GaN and silicon carbide", "design": {"channel": "GaN", "host": "Nd", "guest": "Hf", "share": 0.3, "nitrogen": 0}, "what": "one periodic stack of amorphous Nd₀.₇Hf₀.₃O₁.₆₅ and GaN(0001), with two interfaces", "formula": "Ga120Hf11Nd26H18N120O70", "method": "Quenched from the melt with the learned potential PET-MAD, and partly relaxed in r²SCAN (our DFT code) with the channel's inner planes held. The barriers use this stack's line-up, HSE06 edges for the channel, and dielectric-dependent PBE0 edges for the vibrating glass. The channel is two mirrored halves, whose backs are capped with hydrogen and face each other across a gap.", "check_against_measurements": {"summary": "Barriers for holes were compared with 18 photoemission values from three groups, mostly of simple oxides on GaN. A change of insulator within one group's values was 0.63 eV off, against 1.03 eV for predicting no change, but among the metal oxides alone it was hardly better than predicting no change. Barriers for electrons failed the same check (1.6 eV off, no better than no change), and oxynitrides, the interface's own dipole and the other properties are unchecked.", "properties": {"barrier for holes": {"bar": "missed, with an error in a change of 0.63 eV, where 0.5 was allowed and predicting no change gives 1.03", "least_change_taken_as_resolved": "0.65 eV"}}, "failed": {"barrier for electrons": "an error in a change of 1.63 eV, against a bar of 0.50 and 1.60 for predicting no change"}}, "known_limit": "Against 12 measured cases on GaN and SiC, ten of this method's conduction edges were within about 0.8 eV, as often high as low. MgO's was about 3 eV too low, and that of an oxide of Al and Ti 1.5 eV too high. So a change in the barrier for electrons between insulators was no better than predicting none. Where our DFT code holds a lanthanide's 4f shell in the core, it uses pslibrary's PAW files with an added f projector. That projector was set by agreement with VASP, so a repeat in VASP isn't wholly independent.", "caveats": ["The learned potential treated Nd as La. DFT has Nd with its 4f shell in the core, so the edges leave out any 4f levels.", "By our own rule, a cell is partly crystallised if its cations' strongest Bragg peak is over half a perfect crystal's. Glassy ones have 0.15 to 0.4 of it, and some lie between.", "The hybrid's gaps of these glasses can miss those of real films by about 2 eV either way. Silica's is 9.9 eV against a measured 8.9 (Afanas'ev and Stesmans, 2000), and MgO's barriers on GaN are 2.3 eV for holes and 0.1 for electrons, against a measured 1.2 and 2.8 (Supardan and colleagues, 2019)."], "quench_ps": 13.8, "partly_crystallised": false, "strongest_bragg_peak_of_the_cations": 0.379, "barriers_ev": {"electrons": 1.496, "holes": 0.767}, "r2scan_gap_at_one_k_point_ev": 2.04, "largest_force_left_ev_angstrom": 0.082, "structure_from_learned_potential": {"lattice_angstrom": [[9.567, 5.524, 0.0], [-9.567, 5.524, 0.0], [0.0, 0.0, 46.461]], "sites_fractional": [["Ga", 0.0015, 0.4998, 0.6045], ["Ga", 0.1709, 0.8319, 0.6039], ["Ga", 0.0047, 0.9978, 0.6053], ["Ga", 0.1736, 0.3445, 0.6039], ["Ga", 0.352, 0.6724, 0.605], ["Ga", 0.3361, 0.1691, 0.6055], ["Ga", 0.501, 0.4979, 0.6049], ["Ga", 0.6706, 0.8371, 0.5933], ["Ga", 0.5073, 0.0064, 0.6056], ["Ga", 0.6714, 0.3352, 0.6038], ["Ga", 0.8367, 0.668, 0.6052], ["Ga", 0.8446, 0.1661, 0.6052], ["N", 0.1765, 0.6669, 0.5918], ["N", 0.3368, 0.0021, 0.5911], ["N", 0.1688, 0.1698, 0.5918], ["N", 0.3422, 0.5046, 0.5893], ["N", 0.5059, 0.8423, 0.5888], ["N", 0.502, 0.3329, 0.5905], ["N", 0.669, 0.6672, 0.5903], ["N", 0.8418, 0.0007, 0.5893], ["N", 0.6758, 0.168, 0.591], ["N", 0.8367, 0.5043, 0.5902], ["N", 0.0042, 0.8325, 0.5903], ["N", 0.0035, 0.3351, 0.5897], ["Ga", 0.1677, 0.6662, 0.5489], ["Ga", 0.3337, 0.0007, 0.5487], ["Ga", 0.1675, 0.1675, 0.549], ["Ga", 0.3344, 0.5005, 0.5479], ["Ga", 0.4974, 0.8343, 0.5467], ["Ga", 0.4998, 0.3327, 0.5484], ["Ga", 0.6667, 0.6634, 0.5472], ["Ga", 0.8375, 0.0035, 0.5468], ["Ga", 0.6679, 0.1666, 0.5488], ["Ga", 0.834, 0.5004, 0.5483], ["Ga", 0.0005, 0.8332, 0.5483], ["Ga", 0.0006, 0.3339, 0.5482], ["N", 0.0, 0.5, 0.5342], ["N", 0.1667, 0.8333, 0.5342], ["N", 0.0, 0.0, 0.5342], ["N", 0.1667, 0.3333, 0.5342], ["N", 0.3333, 0.6667, 0.5342], ["N", 0.3333, 0.1667, 0.5342], ["N", 0.5, 0.5, 0.5342], ["N", 0.6667, 0.8333, 0.5342], ["N", 0.5, 0.0, 0.5342], ["N", 0.6667, 0.3333, 0.5342], ["N", 0.8333, 0.6667, 0.5342], ["N", 0.8333, 0.1667, 0.5342], ["Ga", 0.0, 0.5, 0.4921], ["Ga", 0.1667, 0.8333, 0.4921], ["Ga", 0.0, 0.0, 0.4921], ["Ga", 0.1667, 0.3333, 0.4921], ["Ga", 0.3333, 0.6667, 0.4921], ["Ga", 0.3333, 0.1667, 0.4921], ["Ga", 0.5, 0.5, 0.4921], ["Ga", 0.6667, 0.8333, 0.4921], ["Ga", 0.5, 0.0, 0.4921], ["Ga", 0.6667, 0.3333, 0.4921], ["Ga", 0.8333, 0.6667, 0.4921], ["Ga", 0.8333, 0.1667, 0.4921], ["N", 0.1667, 0.6667, 0.4783], ["N", 0.3333, 1.0, 0.4783], ["N", 0.1667, 0.1667, 0.4783], ["N", 0.3333, 0.5, 0.4783], ["N", 0.5, 0.8333, 0.4783], ["N", 0.5, 0.3333, 0.4783], ["N", 0.6667, 0.6667, 0.4783], ["N", 0.8333, 1.0, 0.4783], ["N", 0.6667, 0.1667, 0.4783], ["N", 0.8333, 0.5, 0.4783], ["N", 0.0, 0.8333, 0.4783], ["N", 1.0, 0.3333, 0.4783], ["Ga", 0.1667, 0.6667, 0.4362], ["Ga", 0.3333, 1.0, 0.4362], ["Ga", 0.1667, 0.1667, 0.4362], ["Ga", 0.3333, 0.5, 0.4362], ["Ga", 0.5, 0.8333, 0.4362], ["Ga", 0.5, 0.3333, 0.4362], ["Ga", 0.6667, 0.6667, 0.4362], ["Ga", 0.8333, 1.0, 0.4362], ["Ga", 0.6667, 0.1667, 0.4362], ["Ga", 0.8333, 0.5, 0.4362], ["Ga", 0.0, 0.8333, 0.4362], ["Ga", 1.0, 0.3333, 0.4362], ["N", 0.0, 0.5, 0.4224], ["N", 0.1667, 0.8333, 0.4224], ["N", 0.0, 0.0, 0.4224], ["N", 0.1667, 0.3333, 0.4224], ["N", 0.3333, 0.6667, 0.4224], ["N", 0.3333, 0.1667, 0.4224], ["N", 0.5, 0.5, 0.4224], ["N", 0.6667, 0.8333, 0.4224], ["N", 0.5, 0.0, 0.4224], ["N", 0.6667, 0.3333, 0.4224], ["N", 0.8333, 0.6667, 0.4224], ["N", 0.8333, 0.1667, 0.4224], ["Ga", 0.0, 0.5, 0.3803], ["Ga", 0.1667, 0.8333, 0.3803], ["Ga", 0.0, 0.0, 0.3803], ["Ga", 0.1667, 0.3333, 0.3803], ["Ga", 0.3333, 0.6667, 0.3803], ["Ga", 0.3333, 0.1667, 0.3803], ["Ga", 0.5, 0.5, 0.3803], ["Ga", 0.6667, 0.8333, 0.3803], ["Ga", 0.5, 0.0, 0.3803], ["Ga", 0.6667, 0.3333, 0.3803], ["Ga", 0.8333, 0.6667, 0.3803], ["Ga", 0.8333, 0.1667, 0.3803], ["N", 0.1667, 0.6667, 0.3665], ["N", 0.3333, 1.0, 0.3665], ["N", 0.1667, 0.1667, 0.3665], ["N", 0.3333, 0.5, 0.3665], ["N", 0.5, 0.8333, 0.3665], ["N", 0.5, 0.3333, 0.3665], ["N", 0.6667, 0.6667, 0.3665], ["N", 0.8333, 1.0, 0.3665], ["N", 0.6667, 0.1667, 0.3665], ["N", 0.8333, 0.5, 0.3665], ["N", 0.0, 0.8333, 0.3665], ["N", 1.0, 0.3333, 0.3665], ["H", 0.3333, 1.0, 0.3446], ["H", 0.1667, 0.1667, 0.3446], ["H", 0.3333, 0.5, 0.3446], ["H", 0.5, 0.8333, 0.3446], ["H", 0.6667, 0.6667, 0.3446], ["H", 0.6667, 0.1667, 0.3446], ["H", 0.8333, 0.5, 0.3446], ["H", 0.0, 0.8333, 0.3446], ["H", 1.0, 0.3333, 0.3446], ["Ga", 0.9893, 0.4989, 0.9979], ["Ga", 0.1594, 0.8247, 0.9982], ["Ga", 0.9987, 0.9938, 0.999], ["Ga", 0.1517, 0.322, 0.9992], ["Ga", 0.3234, 0.6613, 0.9986], ["Ga", 0.3295, 0.1712, 0.9963], ["Ga", 0.4921, 0.4969, 0.9981], ["Ga", 0.6671, 0.8345, 0.9975], ["Ga", 0.4957, 0.9982, 0.0074], ["Ga", 0.6564, 0.33, 0.0009], ["Ga", 0.8263, 0.6634, 0.0135], ["Ga", 0.829, 0.1703, 0.0012], ["N", 0.1586, 0.6618, 0.0137], ["N", 0.3264, 0.9987, 0.0113], ["N", 0.1629, 0.1599, 0.0135], ["N", 0.3242, 0.4941, 0.0122], ["N", 0.4973, 0.8299, 0.0129], ["N", 0.4912, 0.3318, 0.014], ["N", 0.6582, 0.6657, 0.014], ["N", 0.8327, 0.0004, 0.0128], ["N", 0.6596, 0.1662, 0.0156], ["N", 0.8241, 0.4938, 0.0155], ["N", 0.9981, 0.8295, 0.0155], ["N", 0.9936, 0.3372, 0.0141], ["Ga", 0.1654, 0.6656, 0.0553], ["Ga", 0.3305, 0.0007, 0.0556], ["Ga", 0.1669, 0.1664, 0.0553], ["Ga", 0.3314, 0.4985, 0.0548], ["Ga", 0.4995, 0.8309, 0.0561], ["Ga", 0.4981, 0.3329, 0.0555], ["Ga", 0.6609, 0.6663, 0.057], ["Ga", 0.8339, 0.0001, 0.0551], ["Ga", 0.6675, 0.1679, 0.0573], ["Ga", 0.8334, 0.4955, 0.0575], ["Ga", 0.0038, 0.837, 0.0574], ["Ga", 0.0003, 0.3346, 0.0557], ["N", 0.0, 0.5, 0.0697], ["N", 0.1667, 0.8333, 0.0697], ["N", 0.0, 0.0, 0.0697], ["N", 0.1667, 0.3333, 0.0697], ["N", 0.3333, 0.6667, 0.0697], ["N", 0.3333, 0.1667, 0.0697], ["N", 0.5, 0.5, 0.0697], ["N", 0.6667, 0.8333, 0.0697], ["N", 0.5, 0.0, 0.0697], ["N", 0.6667, 0.3333, 0.0697], ["N", 0.8333, 0.6667, 0.0697], ["N", 0.8333, 0.1667, 0.0697], ["Ga", 0.0, 0.5, 0.1118], ["Ga", 0.1667, 0.8333, 0.1118], ["Ga", 0.0, 0.0, 0.1118], ["Ga", 0.1667, 0.3333, 0.1118], ["Ga", 0.3333, 0.6667, 0.1118], ["Ga", 0.3333, 0.1667, 0.1118], ["Ga", 0.5, 0.5, 0.1118], ["Ga", 0.6667, 0.8333, 0.1118], ["Ga", 0.5, 0.0, 0.1118], ["Ga", 0.6667, 0.3333, 0.1118], ["Ga", 0.8333, 0.6667, 0.1118], ["Ga", 0.8333, 0.1667, 0.1118], ["N", 0.1667, 0.6667, 0.1256], ["N", 0.3333, 1.0, 0.1256], ["N", 0.1667, 0.1667, 0.1256], ["N", 0.3333, 0.5, 0.1256], ["N", 0.5, 0.8333, 0.1256], ["N", 0.5, 0.3333, 0.1256], ["N", 0.6667, 0.6667, 0.1256], ["N", 0.8333, 1.0, 0.1256], ["N", 0.6667, 0.1667, 0.1256], ["N", 0.8333, 0.5, 0.1256], ["N", 0.0, 0.8333, 0.1256], ["N", 1.0, 0.3333, 0.1256], ["Ga", 0.1667, 0.6667, 0.1677], ["Ga", 0.3333, 1.0, 0.1677], ["Ga", 0.1667, 0.1667, 0.1677], ["Ga", 0.3333, 0.5, 0.1677], ["Ga", 0.5, 0.8333, 0.1677], ["Ga", 0.5, 0.3333, 0.1677], ["Ga", 0.6667, 0.6667, 0.1677], ["Ga", 0.8333, 1.0, 0.1677], ["Ga", 0.6667, 0.1667, 0.1677], ["Ga", 0.8333, 0.5, 0.1677], ["Ga", 0.0, 0.8333, 0.1677], ["Ga", 1.0, 0.3333, 0.1677], ["N", 0.0, 0.5, 0.1815], ["N", 0.1667, 0.8333, 0.1815], ["N", 0.0, 0.0, 0.1815], ["N", 0.1667, 0.3333, 0.1815], ["N", 0.3333, 0.6667, 0.1815], ["N", 0.3333, 0.1667, 0.1815], ["N", 0.5, 0.5, 0.1815], ["N", 0.6667, 0.8333, 0.1815], ["N", 0.5, 0.0, 0.1815], ["N", 0.6667, 0.3333, 0.1815], ["N", 0.8333, 0.6667, 0.1815], ["N", 0.8333, 0.1667, 0.1815], ["Ga", 0.0, 0.5, 0.2236], ["Ga", 0.1667, 0.8333, 0.2236], ["Ga", 0.0, 0.0, 0.2236], ["Ga", 0.1667, 0.3333, 0.2236], ["Ga", 0.3333, 0.6667, 0.2236], ["Ga", 0.3333, 0.1667, 0.2236], ["Ga", 0.5, 0.5, 0.2236], ["Ga", 0.6667, 0.8333, 0.2236], ["Ga", 0.5, 0.0, 0.2236], ["Ga", 0.6667, 0.3333, 0.2236], ["Ga", 0.8333, 0.6667, 0.2236], ["Ga", 0.8333, 0.1667, 0.2236], ["N", 0.1667, 0.6667, 0.2374], ["N", 0.3333, 1.0, 0.2374], ["N", 0.1667, 0.1667, 0.2374], ["N", 0.3333, 0.5, 0.2374], ["N", 0.5, 0.8333, 0.2374], ["N", 0.5, 0.3333, 0.2374], ["N", 0.6667, 0.6667, 0.2374], ["N", 0.8333, 1.0, 0.2374], ["N", 0.6667, 0.1667, 0.2374], ["N", 0.8333, 0.5, 0.2374], ["N", 0.0, 0.8333, 0.2374], ["N", 1.0, 0.3333, 0.2374], ["H", 0.3333, 1.0, 0.2593], ["H", 0.1667, 0.1667, 0.2593], ["H", 0.3333, 0.5, 0.2593], ["H", 0.5, 0.8333, 0.2593], ["H", 0.6667, 0.6667, 0.2593], ["H", 0.6667, 0.1667, 0.2593], ["H", 0.8333, 0.5, 0.2593], ["H", 0.0, 0.8333, 0.2593], ["H", 1.0, 0.3333, 0.2593], ["O", 0.7931, 0.1708, 0.9635], ["Nd", 0.2478, 0.3703, 0.8111], ["O", 0.0906, 0.2595, 0.963], ["O", 0.2328, 0.9841, 0.7698], ["O", 0.2459, 0.3751, 0.7604], ["O", 0.6891, 0.2298, 0.79], ["O", 0.6412, 0.33, 0.9623], ["Nd", 0.9585, 0.52, 0.7958], ["Hf", 0.0198, 0.0429, 0.8595], ["O", 0.6732, 0.3338, 0.6429], ["Nd", 0.0176, 0.8906, 0.7939], ["Nd", 0.4484, 0.5577, 0.7336], ["Nd", 0.8152, 0.5914, 0.8681], ["O", 0.3144, 0.6755, 0.9602], ["O", 0.3892, 0.5943, 0.8296], ["O", 0.9552, 0.7459, 0.7525], ["O", 0.167, 0.9844, 0.6938], ["O", 0.9927, 0.4903, 0.6436], ["O", 0.0543, 0.1601, 0.7268], ["O", 0.8309, 0.6956, 0.6445], ["O", 0.7902, 0.3101, 0.87], ["Hf", 0.5091, 0.9463, 0.7126], ["O", 0.6811, 0.0341, 0.912], ["Nd", 0.1173, 0.201, 0.6707], ["O", 0.6788, 0.8337, 0.9582], ["O", 0.1292, 0.8044, 0.9596], ["O", 0.3448, 0.3425, 0.704], ["Nd", 0.191, 0.9805, 0.9251], ["Nd", 0.8263, 0.294, 0.6692], ["O", 0.1013, 0.5581, 0.7577], ["Nd", 0.8346, 0.9745, 0.7291], ["O", 0.7043, 0.1113, 0.7213], ["Nd", 0.2028, 0.5879, 0.6684], ["O", 0.4178, 0.3898, 0.8981], ["O", 0.6343, 0.5709, 0.706], ["O", 0.433, 0.9008, 0.7511], ["O", 0.3358, 0.1898, 0.956], ["Nd", 0.8764, 0.0515, 0.9379], ["Nd", 0.4558, 0.0486, 0.7919], ["Hf", 0.4172, 0.5615, 0.8713], ["Hf", 0.716, 0.2786, 0.7443], ["O", 0.3338, 0.1642, 0.6463], ["O", 0.1967, 0.3838, 0.6425], ["O", 0.7743, 0.4802, 0.7597], ["O", 0.5553, 0.5575, 0.7812], ["O", 0.0042, 0.3538, 0.9093], ["O", 0.0838, 0.1182, 0.8189], ["O", 0.265, 0.5686, 0.717], ["Nd", 0.1316, 0.6209, 0.9253], ["O", 0.9053, 0.2925, 0.7572], ["O", 0.8836, 0.8518, 0.8458], ["Nd", 0.8551, 0.1375, 0.8009], ["O", 0.5091, 0.2002, 0.9066], ["O", 0.4145, 0.6945, 0.6427], ["O", 0.8311, 0.933, 0.7774], ["Nd", 0.2038, 0.3387, 0.9209], ["O", 0.1942, 0.0157, 0.8674], ["Hf", 0.8259, 0.6109, 0.7217], ["Nd", 0.2259, 0.8154, 0.8574], ["O", 0.5906, 0.8195, 0.7078], ["O", 0.3209, 0.8327, 0.6931], ["O", 0.3179, 0.5797, 0.9068], ["O", 0.9973, 0.6677, 0.6976], ["Nd", 0.6432, 0.042, 0.8643], ["O", 0.0225, 0.3704, 0.8198], ["O", 0.9787, 0.7473, 0.9077], ["Nd", 0.2727, 0.1579, 0.7343], ["O", 0.5022, 0.4976, 0.9589], ["O", 0.6416, 0.9587, 0.8172], ["O", 0.0077, 0.9829, 0.6451], ["O", 0.5175, 0.2531, 0.7563], ["O", 0.8762, 0.149, 0.6436], ["Nd", 0.4929, 0.8041, 0.9257], ["O", 0.1657, 0.8302, 0.6448], ["O", 0.4637, 0.1096, 0.7], ["O", 0.7575, 0.513, 0.8189], ["Hf", 0.0002, 0.8234, 0.6696], ["O", 0.0362, 0.3566, 0.6946], ["Nd", 0.6376, 0.7244, 0.6642], ["Hf", 0.5165, 0.357, 0.9332], ["O", 0.0529, 0.5708, 0.8698], ["O", 0.4351, 0.0257, 0.8429], ["Hf", 0.6053, 0.4134, 0.7899], ["O", 0.527, 0.511, 0.6443], ["Nd", 0.178, 0.7702, 0.7363], ["Nd", 0.4194, 0.219, 0.8632], ["O", 0.9468, 0.5131, 0.9597], ["O", 0.2936, 0.8454, 0.9064], ["Hf", 0.9954, 0.365, 0.865], ["O", 0.752, 0.3987, 0.7082], ["O", 0.8582, 0.8127, 0.6996], ["O", 0.9828, 0.9395, 0.9608], ["O", 0.0564, 0.0922, 0.9034], ["Hf", 0.3355, 0.9972, 0.6663], ["Nd", 0.7643, 0.2881, 0.9248], ["Nd", 0.8588, 0.6781, 0.9472], ["O", 0.0861, 0.7458, 0.8163], ["Hf", 0.0965, 0.3865, 0.7357], ["O", 0.7165, 0.4967, 0.9152], ["Nd", 0.5351, 0.3559, 0.6765], ["Nd", 0.6338, 0.7434, 0.8197], ["O", 0.4956, 0.0054, 0.6449], ["O", 0.5309, 0.7793, 0.875], ["O", 0.4361, 0.2838, 0.8137], ["O", 0.8964, 0.1346, 0.8569], ["O", 0.2037, 0.3697, 0.864], ["O", 0.6008, 0.5781, 0.8586]]}, "structure_after_r2scan": {"lattice_angstrom": [[9.567, 5.524, 0.0], [-9.567, 5.524, 0.0], [0.0, 0.0, 46.461]], "sites_fractional": [["Ga", 0.0051, 0.5038, 0.6051], ["Ga", 0.1714, 0.8344, 0.6043], ["Ga", 0.0072, 0.0019, 0.6058], ["Ga", 0.1745, 0.3471, 0.6043], ["Ga", 0.3546, 0.6737, 0.6057], ["Ga", 0.3381, 0.1721, 0.6059], ["Ga", 0.5031, 0.4994, 0.6059], ["Ga", 0.6716, 0.8385, 0.5947], ["Ga", 0.5067, 0.0074, 0.6052], ["Ga", 0.673, 0.3361, 0.6047], ["Ga", 0.8378, 0.6718, 0.6054], ["Ga", 0.8429, 0.1681, 0.6059], ["N", 0.1793, 0.6702, 0.592], ["N", 0.3367, 0.0044, 0.5909], ["N", 0.1711, 0.1731, 0.5918], ["N", 0.3446, 0.5064, 0.5895], ["N", 0.5069, 0.8432, 0.589], ["N", 0.5046, 0.335, 0.5908], ["N", 0.6696, 0.6685, 0.5903], ["N", 0.8426, 0.0027, 0.5899], ["N", 0.6753, 0.1692, 0.5908], ["N", 0.8386, 0.5069, 0.5909], ["N", 0.0053, 0.8357, 0.5905], ["N", 0.0037, 0.3372, 0.5901], ["Ga", 0.1683, 0.6668, 0.5493], ["Ga", 0.3336, 0.001, 0.5488], ["Ga", 0.1679, 0.1681, 0.5492], ["Ga", 0.3348, 0.5008, 0.5483], ["Ga", 0.4979, 0.8344, 0.5471], ["Ga", 0.5002, 0.333, 0.5488], ["Ga", 0.6666, 0.6639, 0.5476], ["Ga", 0.8374, 0.0035, 0.5474], ["Ga", 0.6679, 0.167, 0.5489], ["Ga", 0.8342, 0.5008, 0.5488], ["Ga", 0.0007, 0.8336, 0.5486], ["Ga", 0.0005, 0.3342, 0.5486], ["N", 0.0, 0.5, 0.5342], ["N", 0.1667, 0.8333, 0.5342], ["N", 0.0, 0.0, 0.5342], ["N", 0.1667, 0.3333, 0.5342], ["N", 0.3333, 0.6667, 0.5342], ["N", 0.3333, 0.1667, 0.5342], ["N", 0.5, 0.5, 0.5342], ["N", 0.6667, 0.8333, 0.5342], ["N", 0.5, 0.0, 0.5342], ["N", 0.6667, 0.3333, 0.5342], ["N", 0.8333, 0.6667, 0.5342], ["N", 0.8333, 0.1667, 0.5342], ["Ga", 0.0, 0.5, 0.4921], ["Ga", 0.1667, 0.8333, 0.4921], ["Ga", 0.0, 0.0, 0.4921], ["Ga", 0.1667, 0.3333, 0.4921], ["Ga", 0.3333, 0.6667, 0.4921], ["Ga", 0.3333, 0.1667, 0.4921], ["Ga", 0.5, 0.5, 0.4921], ["Ga", 0.6667, 0.8333, 0.4921], ["Ga", 0.5, 0.0, 0.4921], ["Ga", 0.6667, 0.3333, 0.4921], ["Ga", 0.8333, 0.6667, 0.4921], ["Ga", 0.8333, 0.1667, 0.4921], ["N", 0.1667, 0.6667, 0.4783], ["N", 0.3333, 1.0, 0.4783], ["N", 0.1667, 0.1667, 0.4783], ["N", 0.3333, 0.5, 0.4783], ["N", 0.5, 0.8333, 0.4783], ["N", 0.5, 0.3333, 0.4783], ["N", 0.6667, 0.6667, 0.4783], ["N", 0.8333, 1.0, 0.4783], ["N", 0.6667, 0.1667, 0.4783], ["N", 0.8333, 0.5, 0.4783], ["N", 0.0, 0.8333, 0.4783], ["N", 1.0, 0.3333, 0.4783], ["Ga", 0.1667, 0.6667, 0.4362], ["Ga", 0.3333, 1.0, 0.4362], ["Ga", 0.1667, 0.1667, 0.4362], ["Ga", 0.3333, 0.5, 0.4362], ["Ga", 0.5, 0.8333, 0.4362], ["Ga", 0.5, 0.3333, 0.4362], ["Ga", 0.6667, 0.6667, 0.4362], ["Ga", 0.8333, 1.0, 0.4362], ["Ga", 0.6667, 0.1667, 0.4362], ["Ga", 0.8333, 0.5, 0.4362], ["Ga", 0.0, 0.8333, 0.4362], ["Ga", 1.0, 0.3333, 0.4362], ["N", 0.0, 0.5, 0.4224], ["N", 0.1667, 0.8333, 0.4224], ["N", 0.0, 0.0, 0.4224], ["N", 0.1667, 0.3333, 0.4224], ["N", 0.3333, 0.6667, 0.4224], ["N", 0.3333, 0.1667, 0.4224], ["N", 0.5, 0.5, 0.4224], ["N", 0.6667, 0.8333, 0.4224], ["N", 0.5, 0.0, 0.4224], ["N", 0.6667, 0.3333, 0.4224], ["N", 0.8333, 0.6667, 0.4224], ["N", 0.8333, 0.1667, 0.4224], ["Ga", 0.0, 0.5, 0.3803], ["Ga", 0.1667, 0.8333, 0.3803], ["Ga", 0.0, 0.0, 0.3803], ["Ga", 0.1667, 0.3333, 0.3803], ["Ga", 0.3333, 0.6667, 0.3803], ["Ga", 0.3333, 0.1667, 0.3803], ["Ga", 0.5, 0.5, 0.3803], ["Ga", 0.6667, 0.8333, 0.3803], ["Ga", 0.5, 0.0, 0.3803], ["Ga", 0.6667, 0.3333, 0.3803], ["Ga", 0.8333, 0.6667, 0.3803], ["Ga", 0.8333, 0.1667, 0.3803], ["N", 0.1667, 0.6667, 0.3665], ["N", 0.3333, 1.0, 0.3665], ["N", 0.1667, 0.1667, 0.3665], ["N", 0.3333, 0.5, 0.3665], ["N", 0.5, 0.8333, 0.3665], ["N", 0.5, 0.3333, 0.3665], ["N", 0.6667, 0.6667, 0.3665], ["N", 0.8333, 1.0, 0.3665], ["N", 0.6667, 0.1667, 0.3665], ["N", 0.8333, 0.5, 0.3665], ["N", 0.0, 0.8333, 0.3665], ["N", 1.0, 0.3333, 0.3665], ["H", 0.3333, 1.0, 0.3446], ["H", 0.1667, 0.1667, 0.3446], ["H", 0.3333, 0.5, 0.3446], ["H", 0.5, 0.8333, 0.3446], ["H", 0.6667, 0.6667, 0.3446], ["H", 0.6667, 0.1667, 0.3446], ["H", 0.8333, 0.5, 0.3446], ["H", 0.0, 0.8333, 0.3446], ["H", 1.0, 0.3333, 0.3446], ["Ga", 0.9899, 0.4976, 0.9972], ["Ga", 0.1599, 0.8226, 0.9975], ["Ga", 0.9974, 0.9902, 0.9982], ["Ga", 0.1514, 0.3197, 0.9976], ["Ga", 0.3245, 0.6618, 0.9978], ["Ga", 0.3291, 0.1684, 0.9953], ["Ga", 0.4924, 0.4948, 0.9973], ["Ga", 0.6654, 0.8341, 0.9967], ["Ga", 0.4965, 0.9973, 0.0066], ["Ga", 0.6556, 0.3266, 0.9999], ["Ga", 0.8261, 0.663, 0.0123], ["Ga", 0.8294, 0.1693, 0.0003], ["N", 0.1587, 0.6603, 0.0134], ["N", 0.3266, 0.997, 0.0112], ["N", 0.1623, 0.1579, 0.0127], ["N", 0.3243, 0.4931, 0.0114], ["N", 0.497, 0.829, 0.0131], ["N", 0.491, 0.3293, 0.0134], ["N", 0.6582, 0.6652, 0.0134], ["N", 0.8326, 0.9989, 0.0124], ["N", 0.6608, 0.1648, 0.0153], ["N", 0.8236, 0.4928, 0.0146], ["N", 0.9987, 0.8281, 0.0152], ["N", 0.9947, 0.336, 0.0136], ["Ga", 0.1654, 0.6654, 0.0549], ["Ga", 0.3306, 0.0006, 0.0552], ["Ga", 0.1668, 0.1661, 0.0546], ["Ga", 0.331, 0.4982, 0.0541], ["Ga", 0.4995, 0.831, 0.0558], ["Ga", 0.4978, 0.3324, 0.055], ["Ga", 0.661, 0.6663, 0.0565], ["Ga", 0.8338, 0.0, 0.0547], ["Ga", 0.6675, 0.1676, 0.0569], ["Ga", 0.8331, 0.4955, 0.0569], ["Ga", 0.0035, 0.8366, 0.057], ["Ga", 0.0005, 0.3345, 0.0552], ["N", 0.0, 0.5, 0.0697], ["N", 0.1667, 0.8333, 0.0697], ["N", 0.0, 0.0, 0.0697], ["N", 0.1667, 0.3333, 0.0697], ["N", 0.3333, 0.6667, 0.0697], ["N", 0.3333, 0.1667, 0.0697], ["N", 0.5, 0.5, 0.0697], ["N", 0.6667, 0.8333, 0.0697], ["N", 0.5, 0.0, 0.0697], ["N", 0.6667, 0.3333, 0.0697], ["N", 0.8333, 0.6667, 0.0697], ["N", 0.8333, 0.1667, 0.0697], ["Ga", 0.0, 0.5, 0.1118], ["Ga", 0.1667, 0.8333, 0.1118], ["Ga", 0.0, 0.0, 0.1118], ["Ga", 0.1667, 0.3333, 0.1118], ["Ga", 0.3333, 0.6667, 0.1118], ["Ga", 0.3333, 0.1667, 0.1118], ["Ga", 0.5, 0.5, 0.1118], ["Ga", 0.6667, 0.8333, 0.1118], ["Ga", 0.5, 0.0, 0.1118], ["Ga", 0.6667, 0.3333, 0.1118], ["Ga", 0.8333, 0.6667, 0.1118], ["Ga", 0.8333, 0.1667, 0.1118], ["N", 0.1667, 0.6667, 0.1256], ["N", 0.3333, 1.0, 0.1256], ["N", 0.1667, 0.1667, 0.1256], ["N", 0.3333, 0.5, 0.1256], ["N", 0.5, 0.8333, 0.1256], ["N", 0.5, 0.3333, 0.1256], ["N", 0.6667, 0.6667, 0.1256], ["N", 0.8333, 1.0, 0.1256], ["N", 0.6667, 0.1667, 0.1256], ["N", 0.8333, 0.5, 0.1256], ["N", 0.0, 0.8333, 0.1256], ["N", 1.0, 0.3333, 0.1256], ["Ga", 0.1667, 0.6667, 0.1677], ["Ga", 0.3333, 1.0, 0.1677], ["Ga", 0.1667, 0.1667, 0.1677], ["Ga", 0.3333, 0.5, 0.1677], ["Ga", 0.5, 0.8333, 0.1677], ["Ga", 0.5, 0.3333, 0.1677], ["Ga", 0.6667, 0.6667, 0.1677], ["Ga", 0.8333, 1.0, 0.1677], ["Ga", 0.6667, 0.1667, 0.1677], ["Ga", 0.8333, 0.5, 0.1677], ["Ga", 0.0, 0.8333, 0.1677], ["Ga", 1.0, 0.3333, 0.1677], ["N", 0.0, 0.5, 0.1815], ["N", 0.1667, 0.8333, 0.1815], ["N", 0.0, 0.0, 0.1815], ["N", 0.1667, 0.3333, 0.1815], ["N", 0.3333, 0.6667, 0.1815], ["N", 0.3333, 0.1667, 0.1815], ["N", 0.5, 0.5, 0.1815], ["N", 0.6667, 0.8333, 0.1815], ["N", 0.5, 0.0, 0.1815], ["N", 0.6667, 0.3333, 0.1815], ["N", 0.8333, 0.6667, 0.1815], ["N", 0.8333, 0.1667, 0.1815], ["Ga", 0.0, 0.5, 0.2236], ["Ga", 0.1667, 0.8333, 0.2236], ["Ga", 0.0, 0.0, 0.2236], ["Ga", 0.1667, 0.3333, 0.2236], ["Ga", 0.3333, 0.6667, 0.2236], ["Ga", 0.3333, 0.1667, 0.2236], ["Ga", 0.5, 0.5, 0.2236], ["Ga", 0.6667, 0.8333, 0.2236], ["Ga", 0.5, 0.0, 0.2236], ["Ga", 0.6667, 0.3333, 0.2236], ["Ga", 0.8333, 0.6667, 0.2236], ["Ga", 0.8333, 0.1667, 0.2236], ["N", 0.1667, 0.6667, 0.2374], ["N", 0.3333, 1.0, 0.2374], ["N", 0.1667, 0.1667, 0.2374], ["N", 0.3333, 0.5, 0.2374], ["N", 0.5, 0.8333, 0.2374], ["N", 0.5, 0.3333, 0.2374], ["N", 0.6667, 0.6667, 0.2374], ["N", 0.8333, 1.0, 0.2374], ["N", 0.6667, 0.1667, 0.2374], ["N", 0.8333, 0.5, 0.2374], ["N", 0.0, 0.8333, 0.2374], ["N", 1.0, 0.3333, 0.2374], ["H", 0.3333, 1.0, 0.2593], ["H", 0.1667, 0.1667, 0.2593], ["H", 0.3333, 0.5, 0.2593], ["H", 0.5, 0.8333, 0.2593], ["H", 0.6667, 0.6667, 0.2593], ["H", 0.6667, 0.1667, 0.2593], ["H", 0.8333, 0.5, 0.2593], ["H", 0.0, 0.8333, 0.2593], ["H", 1.0, 0.3333, 0.2593], ["O", 0.8, 0.172, 0.9626], ["Nd", 0.2483, 0.3686, 0.8112], ["O", 0.0942, 0.2578, 0.9613], ["O", 0.2296, 0.9895, 0.7671], ["O", 0.2542, 0.3771, 0.7609], ["O", 0.6833, 0.1931, 0.7878], ["O", 0.6355, 0.3106, 0.9615], ["Nd", 0.974, 0.5402, 0.7972], ["Hf", 0.0228, 0.0487, 0.8585], ["O", 0.6803, 0.3316, 0.6435], ["Nd", 0.0256, 0.9008, 0.7924], ["Nd", 0.4545, 0.5543, 0.7336], ["Nd", 0.8166, 0.5628, 0.8698], ["O", 0.3189, 0.6882, 0.9598], ["O", 0.4086, 0.5809, 0.8304], ["O", 0.9568, 0.7336, 0.7553], ["O", 0.1687, 0.993, 0.6937], ["O", 0.0049, 0.5049, 0.6443], ["O", 0.0697, 0.1666, 0.7226], ["O", 0.8335, 0.7105, 0.6442], ["O", 0.7951, 0.3271, 0.869], ["Hf", 0.5058, 0.94, 0.7129], ["O", 0.6899, 0.0364, 0.9105], ["Nd", 0.1343, 0.2107, 0.6715], ["O", 0.6695, 0.839, 0.9574], ["O", 0.1269, 0.8013, 0.9589], ["O", 0.3563, 0.3517, 0.7029], ["Nd", 0.1838, 0.975, 0.9243], ["Nd", 0.8457, 0.3136, 0.6699], ["O", 0.0886, 0.5497, 0.7562], ["Nd", 0.8429, 0.995, 0.7274], ["O", 0.7021, 0.109, 0.7173], ["Nd", 0.2128, 0.5897, 0.6697], ["O", 0.4114, 0.3748, 0.8975], ["O", 0.6435, 0.5702, 0.7063], ["O", 0.4288, 0.9064, 0.7513], ["O", 0.3314, 0.1766, 0.9548], ["Nd", 0.8723, 0.0448, 0.938], ["Nd", 0.4427, 0.0509, 0.7907], ["Hf", 0.4276, 0.5611, 0.8726], ["Hf", 0.7223, 0.2672, 0.7454], ["O", 0.3395, 0.1721, 0.6467], ["O", 0.1982, 0.3908, 0.6425], ["O", 0.7828, 0.4662, 0.7617], ["O", 0.5723, 0.5656, 0.7794], ["O", 0.0087, 0.367, 0.9081], ["O", 0.0998, 0.1251, 0.8191], ["O", 0.2737, 0.5748, 0.7183], ["Nd", 0.1399, 0.6228, 0.9249], ["O", 0.9068, 0.2683, 0.7546], ["O", 0.8998, 0.8616, 0.8427], ["Nd", 0.8573, 0.1333, 0.8005], ["O", 0.5211, 0.1992, 0.9056], ["O", 0.4201, 0.6941, 0.6433], ["O", 0.8593, 0.9558, 0.7739], ["Nd", 0.1975, 0.332, 0.9178], ["O", 0.1987, 0.02, 0.8692], ["Hf", 0.8292, 0.6027, 0.7238], ["Nd", 0.22, 0.8227, 0.8577], ["O", 0.5844, 0.8111, 0.7096], ["O", 0.3175, 0.8322, 0.6933], ["O", 0.3217, 0.5774, 0.9078], ["O", 0.998, 0.6752, 0.6989], ["Nd", 0.6407, 0.0252, 0.8622], ["O", 0.0282, 0.3749, 0.8177], ["O", 0.9872, 0.7356, 0.906], ["Nd", 0.2822, 0.158, 0.7318], ["O", 0.5078, 0.4904, 0.9586], ["O", 0.6643, 0.9396, 0.8197], ["O", 0.0183, 0.9978, 0.6455], ["O", 0.52, 0.2529, 0.758], ["O", 0.8668, 0.1535, 0.6444], ["Nd", 0.4909, 0.8117, 0.9242], ["O", 0.163, 0.8366, 0.6448], ["O", 0.4573, 0.114, 0.7004], ["O", 0.765, 0.5238, 0.8188], ["Hf", 1.0, 0.8337, 0.6707], ["O", 0.0506, 0.3668, 0.6942], ["Nd", 0.6399, 0.7159, 0.6672], ["Hf", 0.517, 0.3478, 0.9324], ["O", 0.0576, 0.5766, 0.865], ["O", 0.4368, 0.0188, 0.8421], ["Hf", 0.6116, 0.4176, 0.7897], ["O", 0.5341, 0.5067, 0.6448], ["Nd", 0.1775, 0.7685, 0.737], ["Nd", 0.4222, 0.2085, 0.863], ["O", 0.9507, 0.5138, 0.959], ["O", 0.2969, 0.8473, 0.9067], ["Hf", 0.9994, 0.369, 0.8632], ["O", 0.7555, 0.3952, 0.7091], ["O", 0.8577, 0.8273, 0.6992], ["O", 0.9721, 0.9267, 0.9602], ["O", 0.0495, 0.088, 0.9035], ["Hf", 0.3346, 0.9998, 0.6665], ["Nd", 0.7643, 0.281, 0.9235], ["Nd", 0.87, 0.6719, 0.9459], ["O", 0.1151, 0.7657, 0.8129], ["Hf", 0.1056, 0.3888, 0.7357], ["O", 0.7193, 0.4854, 0.916], ["Nd", 0.5444, 0.3553, 0.6775], ["Nd", 0.6515, 0.7291, 0.8219], ["O", 0.4866, 0.0014, 0.6441], ["O", 0.5282, 0.7792, 0.8755], ["O", 0.4464, 0.2899, 0.8154], ["O", 0.8984, 0.1404, 0.8553], ["O", 0.1987, 0.3686, 0.864], ["O", 0.6194, 0.5893, 0.8636]]}, "definitions": "The barrier for holes is the channel's valence edge less the insulator's, and that for electrons is the insulator's conduction edge less the channel's. By our own rule, the glass's valence edge passes over one filled level for every 20 anions, which in oxides usually puts it 0.2 to 0.7 eV under the highest, and with nitrogen can put it further. Its conduction edge passes over up to as many empty levels that are spread over fewer than ten atoms.", "run_times": ["r²SCAN and HSE06 on the channel's crystal in our DFT code (4 atoms): 11 s on 16 vCPUs (Intel Xeon).", "melt, quench and vibrations of the glass with PET-MAD, 6 runs (98 atoms): 1,223 to 2,092 s each on 4 vCPUs (AMD EPYC, Intel Xeon).", "r²SCAN relaxation of the glass in our DFT code, 6 runs (98 atoms): 242 to 1,511 s each on 16 vCPUs (Intel Xeon).", "levels of the glass in our DFT code, once with HSE06 and twice with dielectric-dependent PBE0, 6 runs (98 atoms): 516 to 1,019 s each on 16 vCPUs (Intel Xeon).", "melt and quench of the insulator on the channel with PET-MAD, 10 runs (275 atoms): 570 to 1,276 s each on 16 vCPUs (AMD EPYC, Intel Xeon).", "r²SCAN relaxation of the stack in our DFT code, 10 runs (365 atoms): 674 to 1,473 s each on 16 vCPUs (Intel Xeon)."]}